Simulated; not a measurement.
{"formula": "AgInW2O8", "space_group": "P2/c", "property": "surface energy and band edges", "of": {"face": "(1 1 0)", "termination": "O, with O at 1.16 Å, WO at 1.52 Å, In at 2.06 Å and O at 2.33 Å beneath it as cut"}, "method": {"name": "r²SCAN on a slab, with HSE06 for the band edges that are marked so", "program": "dft", "known_error": "In our tests on ten faces, ionisation energies were on average 0.4 eV off in HSE06 and 0.8 in r²SCAN, and up to 1.1 and 1.7 too low (MgO), and seven faces' affinities 0.3 and 0.4 eV off on average, and up to 0.9 and 1.2; the surface energy is untested."}, "notes": ["The cut isn't flat, but goes round some atoms.", "The cut breaks 10.1 Ag–O (2.38 to 2.49 Å) and 6.7 In–O (2.29 Å) bonds per nm², for the two new faces together.", "The slab is bare and stoichiometric. A learned potential (PET-OMat) chose its cut and starting positions, from which r²SCAN relaxed it, with its middle held. A reconstruction may have been missed.", "The values leave out spin–orbit coupling.", "The remaining notes are on the crystal's structure and ground state.", "r²SCAN puts Cu's and Ag's filled d levels too high, so such a compound's gap is typically 0.8 to 1.5 eV too narrow, and can close."], "caution": "Some of these results are doubtful; see the notes after them.", "structure": {"cell": {"a": 10.271, "b": 5.84, "c": 5.039, "beta": 90.84}, "sites": [["Ag", "2e", 0, 0.186, 0.25], ["In", "2f", 0.5, 0.1858, 0.25], ["W", "4g", 0.2597, 0.3223, 0.7549], ["O", "4g", 0.1476, 0.1319, 0.6197], ["O", "4g", 0.1714, 0.4051, 0.0622], ["O", "4g", 0.369, 0.3961, 0.4514], ["O", "4g", 0.3847, 0.1234, 0.8963]], "relaxed_in": "r²SCAN", "starting_structure": "a calculated one from the Materials Project", "slab": {"atoms": 96, "thickness_A": 20.3, "surface_cell": {"a": 5.04, "b": 11.82, "gamma": 89.3}}}, "values": {"surface_energy_J_per_m2": 0.51, "ionisation_energy_eV": 7.17, "electron_affinity_eV": 4.77, "ionisation_energy_hse06_eV": 8.01, "electron_affinity_hse06_eV": 4.48, "gap_at_face_eV": 2.41, "tensile_surface_stress_averaged_over_directions_N_per_m": 0.8, "outer_atoms_move_out_from_slab_middle_A": {"O": 0.02}}, "ground_state": {"method": "r²SCAN", "program": "dft", "energy_above_hull_meV_per_atom": 0, "magnetic_order": "none"}, "notes_on_the_results": {"notes": ["The surface energy isn't converged with thickness: a thinner slab gives 0.56 J/m²."]}, "run_times": {"this_property": ["The learned potential PET-OMat, first guess at the structure, which DFT may not use (24 atoms): 12 s on 4 vCPUs (AMD EPYC).", "The learned potential PET-OMat, screening and relaxations of candidate slabs, 4 runs: from 3.4 min (at most 128 atoms, 1 face) to 13 min (at most 128 atoms, 14 faces) on 16 vCPUs (AMD EPYC), summing to 28 min.", "r²SCAN relaxation in a fixed cell, 6 runs (cell with vacuum): from 23 s (48 atoms, 8 k-points, 7 steps) to 3.4 min (96 atoms, 8 k-points, 7 steps) on 16 vCPUs (Intel Xeon), summing to 7.0 min.", "r²SCAN single point, 8 runs (cell with vacuum): from 21 s (72 atoms, 8 k-points) to 60 s (96 atoms, 8 k-points) on 16 vCPUs (Intel Xeon), summing to 4.4 min.", "r²SCAN single point, 4 runs: from 24 s (24 atoms, 48 k-points) to 34 s (48 atoms, 6 k-points, cell with vacuum) on 4 vCPUs (Intel Xeon), summing to 1.9 min.", "r²SCAN single point with band energies, 3 runs (cell with vacuum): from 51 s (72 atoms, 8 k-points, bands at 22 k-points) to 2.2 min (72 atoms, 16 k-points, bands at 38 k-points) on 16 vCPUs (Intel Xeon), summing to 5.1 min.", "r²SCAN single point with band energies, 2 runs (24 atoms, bands at 1 k-point): 18 s (24 k-points) and 29 s (36 k-points) on 4 vCPUs (Intel Xeon).", "HSE06 single point with band energies (24 atoms, 36 k-points, bands at 6 k-points): 40 s on 16 vCPUs (AMD EPYC).", "HSE06 single point, 3 runs (cell with vacuum): from 93 s (48 atoms, 6 k-points) to 5.6 min (72 atoms, 6 k-points) on 16 vCPUs (Intel Xeon), summing to 9.2 min.", "Together these used 15 vCPU-hours.", "These runs were for 3 cuts of its faces together."]}}